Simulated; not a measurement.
{"formula": "Pd4Zn", "space_group": "Fdd2", "property": "electric field gradients and quadrupole couplings", "method": {"name": "r²SCAN", "program": "our DFT code", "known_error": "In our tests on 74 crystals, 83 quadrupole couplings of various elements lay typically 10% from the measured ones, and within 25% four times in five, though small ones can be far off."}, "notes": ["The gradients are for atoms at rest. Vzz is the tensor's principal value of largest size. A coupling is the size of eQVzz/h, for the isotope's tabulated quadrupole moment Q (Stone, IAEA, INDC(NDS)-0833, 2021). A site's number counts its element's sites in the structure's order."], "caution": "Some of these results are doubtful; see the notes after them.", "values": {"sites": {"Pd1": {"Vzz_1e21_V_per_m2": -2.04, "asymmetry": 0.82, "isotope": "105Pd", "quadrupole_coupling_size_MHz": 32.5, "highest_NQR_line_MHz": 8.85}, "Pd2": {"Vzz_1e21_V_per_m2": -1.74, "asymmetry": 0.6, "isotope": "105Pd", "quadrupole_coupling_size_MHz": 27.7, "highest_NQR_line_MHz": 7.83}, "Zn": {"Vzz_1e21_V_per_m2": 1.03, "asymmetry": 0.16, "Vzz_axis": "at 50° to its shortest bond (to Pd)", "isotope": "67Zn", "quadrupole_coupling_size_MHz": 3.04, "highest_NQR_line_MHz": 0.906}}}, "structure": {"cell": {"a": 9.346, "b": 13.235, "c": 4.786}, "sites": [["Pd", "16b", 0.0255, 0.1987, 0], ["Pd", "16b", 0.0324, 0.0979, 0.5121], ["Zn", "8a", 0, 0, 0.034]], "relaxed_in": "r²SCAN", "starting_structure": "a calculated one from the Alexandria database"}, "ground_state": {"method": "r²SCAN", "program": "our DFT code", "energy_above_hull_meV_per_atom": 67, "magnetic_order": "none"}, "notes_on_the_results": {"notes": ["The gradient at Pd1 and Pd2 is what is left of large parts that cancel. In our repeats of gradients over 0.3 × 10²¹ V/m² that passed our other checks, our DFT code's and VASP's sizes differed by over a quarter at 3 of 36 sites of Pd and 12 of 55 of Pt.", "At Pd1 and Pd2, a coarser mesh of k-points may change the gradient by up to a quarter, or by 0.04 × 10²¹ V/m² where it is small.", "Where the asymmetry is near 1, Vzz's sign and axis say little."]}, "run_times": {"this_property": ["Our DFT code, r²SCAN single point with electric field gradients, 2 runs (10 atoms): 35 s (1,372 k-points) and 67 s (2,916 k-points) on 16 vCPUs (Intel Xeon)."]}}